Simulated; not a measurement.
{"formula": "C12H26Br2N2O2", "space_group": "P-1", "property": "orbital make-up of the electronic states", "method": {"name": "r²SCAN+rVV10, with Löwdin's projections of the states", "program": "our DFT code", "known_error": "In our tests on 61 crystals, our DFT code and VASP agreed within 0.05 eV on a centre and 1 point on a share nine times in ten, but another choice of orbitals often changes a share by 10 to 60% of itself, and typically moves a centre by 0.1 eV, or by 0.3 for an early metal's d and 0.7 for a metal's p."}, "notes": ["Our DFT code projects the states on free atoms' orbitals, made orthogonal by Löwdin's method, and our own script averages over energy, so counts and shares are approximate.", "A shell's centre is the mean energy of the middle 80% of its filled states, over all its element's atoms, and its marks are the means around their 10% and 90% points. Its count includes its share of the bonds, so a formally empty shell has one too.", "Energies are from the valence-band top, and states are counted down to −12 eV. A shell may have gaps between its marks, so its centre is a mean and needn't be a level. Weight in a distant band can pull a mark far out, and the centre too.", "The shares of the highest filled and the lowest empty state are means over any states that are degenerate with them. Those within 0.3 eV can differ, since a flatter band nearby can outweigh that state.", "The rest of the states lies in shells that aren't named, such as most elements' outer s, or in no orbital, as between the atoms.", "These states are calculated without spin–orbit coupling, which would split Br 4p.", "The remaining notes are on the crystal's structure and ground state.", "In a crystal of molecules, the gap in r²SCAN+rVV10 was typically 35 to 45% narrower than by G₀W₀ in our tests."], "caution": "Some of these results are doubtful; see the notes after them.", "structure": {"cell": {"a": 5.937, "b": 7.132, "c": 10.068, "alpha": 105.3, "beta": 96.67, "gamma": 108.89}, "sites": [["C", "2i", 0.0139, 0.0318, 0.4344], ["C", "2i", 0.1356, 0.9102, 0.8438], ["C", "2i", 0.1158, 0.7599, 0.7004], ["C", "2i", 0.1815, 0.7924, 0.9462], ["C", "2i", 0.2935, 0.6375, 0.8702], ["C", "2i", 0.3118, 0.6718, 0.727], ["H", "2i", 0.0333, 0.1051, 0.6586], ["H", "2i", -0.0097, 0.2942, 0.0314], ["H", "2i", 0.0624, 0.3681, 0.3378], ["H", "2i", 0.027, 0.0512, 0.1491], ["H", "2i", 0.141, 0.7489, 0.4944], ["H", "2i", 0.1719, 0.4762, 0.8507], ["H", "2i", 0.1999, 0.1373, 0.4448], ["H", "2i", 0.2909, 0.0564, 0.8641], ["H", "2i", 0.2996, 0.9, 0.0471], ["H", "2i", 0.3318, 0.9722, 0.6163], ["H", "2i", 0.3951, 0.4347, 0.6337], ["H", "2i", 0.4705, 0.6588, 0.93], ["H", "2i", 0.4907, 0.7922, 0.7361], ["O", "2i", 0.2699, 0.4909, 0.612], ["N", "2i", 0.1545, 0.8595, 0.588], ["Br", "2i", 0.3594, 0.7216, 0.2933]], "relaxed_in": "r²SCAN+rVV10", "starting_structure": "a measured one from the Crystallography Open Database"}, "values": {"filled_shells": {"C 2p": {"electrons_per_atom": 2.9, "centre_eV": -4.49, "lower_mark_eV": -8.4, "upper_mark_eV": -2.0}, "H 1s": {"electrons_per_atom": 0.6, "centre_eV": -4.96, "lower_mark_eV": -9.2, "upper_mark_eV": -1.8}, "O 2p": {"electrons_per_atom": 4.7, "centre_eV": -3.43, "lower_mark_eV": -7.7, "upper_mark_eV": -0.5}, "N 2p": {"electrons_per_atom": 3.5, "centre_eV": -7.43, "lower_mark_eV": -10.1, "upper_mark_eV": -3.6}, "Br 4p": {"electrons_per_atom": 5.7, "centre_eV": -0.3, "lower_mark_eV": -1.0, "upper_mark_eV": -0.1}}, "shares_within_0.3_eV_of_the_valence_band_top_percent": {"Br 4p": 82, "O 2p": 8, "C 2p": 5, "H 1s": 2, "N 2p": 2, "the rest": 1}, "shares_within_0.3_eV_of_the_conduction_band_bottom_percent": {"H 1s": 47, "C 2p": 16, "O 2p": 1, "N 2p": 1, "Br 4p": 1, "the rest": 34}, "shares_of_the_highest_filled_state_percent": {"Br 4p": 76, "O 2p": 10, "C 2p": 8, "H 1s": 3, "N 2p": 3, "the rest": 1}, "shares_of_the_lowest_empty_state_percent": {"H 1s": 48, "C 2p": 16, "O 2p": 1, "Br 4p": 1, "the rest": 34}}, "ground_state": {"method": "r²SCAN+rVV10", "program": "our DFT code", "energy_above_hull_meV_per_atom": 114, "magnetic_order": "none"}, "notes_on_the_results": {"notes": ["What a shell has below the lowest energy that is counted, as in the 2s bands of N, O and F, is left out, so its count can be short. That limit may run through a band here, so the marks and centres of N 2p may depend on it."]}, "run_times": {"this_property": ["Our DFT code, r²SCAN+rVV10 single point with density of states (44 atoms, 60 k-points, 540-point k-mesh for the density of states): 2.1 min on 16 vCPUs (Intel Xeon)."]}}